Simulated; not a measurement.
{"formula": "Y8RuAg2", "space_group": "C2/m", "property": "Mössbauer parameters", "of": {"nucleus": "99Ru"}, "method": {"name": "r²SCAN", "program": "dft", "known_error": "In our tests its isomer shifts missed 11 measured ones by 0.06 mm/s on average, of a range of 1.9."}, "notes": ["The parameters are for atoms at rest. Velocities are for the γ ray of 89.4 keV. The coupling is eQVzz, for the excited level's tabulated quadrupole moment Q of +231 mb (Stone, IAEA, INDC(NDS)-0833, 2021).", "The hyperfine field rests on the calculated magnetic order, leaves out its orbital and dipolar parts, which can be as large, and isn't given as a value. In our tests on two oxides, with parallel spins, it was 0.9 and 2.9 times the measured one.", "The isomer shift is against Ru metal, from the density at the nucleus by a straight line that is fitted to the measured shifts of 11 sites. Four of those are complex ions, which we calculated in salts of our own choice. We haven't compared this nucleus's calculated couplings with measured ones.", "The gradients are those of the magnetic state, whose order, uneven filling of the orbitals or slight distortion can give a site a gradient or an asymmetry that the structure's symmetry forbids."], "caution": "The crystal's structure or ground state is in some doubt; see the notes after the results.", "structure": {"cell": {"a": 17.446, "b": 5.262, "c": 6.834, "beta": 108.13}, "sites": [["Y", "4i", 0.0897, 0, 0.4295], ["Y", "4i", 0.1604, 0, 0.9678], ["Y", "4i", 0.3022, 0, 0.6928], ["Y", "4i", 0.4713, 0, 0.2055], ["Ru", "2a", 0, 0, 0], ["Ag", "4i", 0.3163, 0, 0.2857]], "relaxed_in": "r²SCAN", "starting_structure": "a calculated one from the Alexandria database"}, "values": {"sites": {"Ru": {"isomer_shift_mm_per_s": 0.08, "quadrupole_coupling_mm_per_s": -0.53, "Vzz_1e21_V_per_m2": -6.88, "asymmetry": 0.3, "Vzz_axis": "along b", "contact_hyperfine_field_T": null}}}, "ground_state": {"method": "r²SCAN", "program": "dft", "energy_above_hull_meV_per_atom": 44, "magnetic_order": "ferromagnetic", "kind_of_order_is_decided_in_this_method": false}, "notes_on_the_results": {"notes": ["At Ru the calculation gives a contact hyperfine field of +2.2 T, counted as positive along the crystal's net spin moment.", "By Löwdin's projections, Ru's d orbitals hold 7.54 electrons, and dxy + dx²−y² − (dxz + dyz)/2 − dz² is −0.04, with z along the axis of Vzz. These counts move charge from anions to cations, so they compare only between sites with like neighbours, and to about 0.03 electron. A positive imbalance makes Vzz more positive, but uneven p orbitals, which aren't counted, often outweigh it.", "The remaining notes are on the crystal's structure and ground state.", "The magnetic order is undecided, since a rougher run with opposed spins, which are slight within the atomic spheres, ended near or below parallel spins and wasn't followed up. DFT often gives a metal weak moments that the real one lacks, so this one's may not be real."]}, "run_times": {"this_property": ["r²SCAN single point with electric field gradients, 2 runs (11 atoms, spin-polarised): 52 s (320 k-points) and 2.1 min (768 k-points) on 16 vCPUs (AMD EPYC).", "r²SCAN single point (11 atoms, 320 k-points, spin-polarised): 62 s on 16 vCPUs (AMD EPYC).", "Together these used 64 vCPU-minutes."]}}